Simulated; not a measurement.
{"material": "amorphous Si₃₈C₃₂N₃₀ at 2.370 g/cm³", "family": "covalent amorphous films", "design": {"base": "Si", "second": "N", "second_percent": 30, "third": "C", "third_percent": 32, "fourth": null, "fourth_percent": 0, "packing": 81}, "nominal_atomic_percent": {"C": 32.0, "N": 30.0, "Si": 38.0}, "method": "Learned potentials (NEPs) cooled 6 melts of about 100 atoms (starting temperature 3700 to 4500 K) at 8 to 33 K/ps, at the design's density. Of several coolings of each, the amorphous one of lowest energy was annealed by the learned potential PET-MAD. The amorphous ones were 6 from NEP89. r²SCAN+rVV10 then relaxed each glass's atoms at 0 K. Springs hindered gas molecules from forming while it was hot, and where there is Si they also hinder any O from bonding to C or H. The density is an input. So fast a quench leaves far more dangling bonds than a real film has, and the composition may really crystallise or unmix. VASP then calculated the cells in r²SCAN+rVV10 at one k-point, without spin. A cell counts as relaxed if no force is over 0.15 eV/Å. A learned potential proposes how the ions follow a strain or a field, and directions in which it slides are pinned. That can leave one cell's modulus a fifth too high. The moduli are Voigt's averages, an upper bound. Neighbours are counted within 0.4 Å of the sum of their covalent radii but not across four-membered rings, and their means are over the atoms other than hydrogen. The mean bond length averages each kind of bond's median, and leaves out bonds to hydrogen. The formation energy is from the elements' crystals and molecules, whose runs had their own cutoff and k-meshes, with no correction. The electrons' responses are plain r²SCAN's. The spectrum is of independent electrons on a finer mesh, with the empty bands raised by HSE06's shift. The index is at 633 nm, from ε∞ in a finite field, with that spectrum's dispersion. A defect's absorption can pull a cell's index below √ε∞.", "check_against_measurements": {"summary": "Against measurements on deposited films, at their measured densities, this method's mean error, and its root-mean-square error in a change, were: Young's modulus 15% high and 31% (9 cases, and 4 with no value); index 31% high and 76% (10 cases, and 7 with no value); dielectric constant κ 4% low and 23% (13 cases, and 1 with no value). Over amorphous materials of all sorts, they were 1% high and 2% for 50 bond lengths, and 1% high and 13% for 53 coordination numbers. The index did no better than predicting no change. No formation energy or thermal conductivity was compared.", "properties": {"Young's modulus": {"bar": "missed, with an error in a change of 31%, against a bar of 22% and 143% for predicting no change", "least_change_taken_as_resolved": "37%"}, "dielectric constant κ": {"bar": "missed, with an error in a change of 23%, against a bar of 15% and 40% for predicting no change", "least_change_taken_as_resolved": "27%"}, "mean bond length": {"bar": "missed, with an error in a change of 2.7% among films, against a bar of 2% and 22% for predicting no change", "least_change_taken_as_resolved": "4%"}, "mean coordination number": {"bar": "missed, with an error in a change of 13% (15% among films), against a bar of 10% and 69% for predicting no change", "least_change_taken_as_resolved": "17%"}}, "failed": {"refractive index": "an error in a change of 76%, against a bar of 3.5% and 18% for predicting no change"}}, "caution": "Some of these results are doubtful; see the notes after them.", "density_g_per_cm3": {"mean": 2.37, "standard_error": 0.0, "cells": 6}, "youngs_modulus_gpa": {"mean": 169.53, "standard_error": 4.229, "cells": 6}, "mean_coordination": {"mean": 3.33, "standard_error": 0.012, "cells": 6}, "mean_bond_length_angstrom": {"mean": 1.767, "standard_error": 0.001, "cells": 6}, "formation_energy_ev_per_atom": {"mean": -0.188, "standard_error": 0.009, "cells": 6}, "pressure_gpa": {"mean": -4.25, "standard_error": 0.679, "cells": 6}, "reuss_lower_bound_on_youngs_modulus_gpa": 163.764, "neighbours": {"C": {"C": {"number": 1.292, "median_distance_angstrom": 1.391}, "N": {"number": 0.068, "median_distance_angstrom": 1.377}, "Si": {"number": 1.594, "median_distance_angstrom": 1.885}}, "N": {"C": {"number": 0.072, "median_distance_angstrom": 1.377}, "Si": {"number": 2.9, "median_distance_angstrom": 1.757}}, "Si": {"C": {"number": 1.342, "median_distance_angstrom": 1.885}, "N": {"number": 2.289, "median_distance_angstrom": 1.757}, "Si": {"number": 0.298, "median_distance_angstrom": 2.391}}}, "notes_on_the_results": {"remarks": ["Cell 1 gave no response to a field. Its gap in r²SCAN is under 0.25 eV, which is too narrow for a finite field.", "Cell 2 gave no response to a field. Its gap in r²SCAN is under 0.25 eV, which is too narrow for a finite field.", "Cell 3 gave no response to a field. Its ε∞ was very uneven or far too large, as a level in the gap can make it, and is left out.", "Cell 4's response to a field is kept, but is doubtful. Its gap in r²SCAN is under 0.25 eV on the spectrum's finer mesh, and defect levels often inflate such a cell's ε∞, which here is 6.2.", "HSE06's highest filled and lowest empty levels at Γ, which may be a defect's, lie 0.33, 0.15, 0.46, 0.76 eV apart in the cells. It puts the six levels on each side of the gap 0.58 eV further apart, on average, than r²SCAN does."]}, "run_times": ["melt and quenches on learned NEPs in LAMMPS, and an anneal on PET-MAD-S 1.6, 6 runs (100 atoms): 4,368 to 4,687 s each on 4 vCPUs (AMD EPYC).", "r²SCAN+rVV10 relaxation in VASP, 6 runs (100 atoms): 559 to 1,169 s each on 16 vCPUs (AMD EPYC).", "r²SCAN response to a field in VASP, with no result, 2 runs: 50 to 104 s each on 16 vCPUs (AMD EPYC, Intel Xeon).", "r²SCAN+rVV10 elastic constants in VASP, 6 runs (100 atoms): 763 to 1,406 s each on 16 vCPUs (AMD EPYC, Intel Xeon).", "HSE06 levels in VASP, 4 runs (100 atoms): 102 to 813 s each on 16 vCPUs (AMD EPYC).", "r²SCAN optical spectrum in VASP, 4 runs (100 atoms): 353 to 846 s each on 16 vCPUs (AMD EPYC, Intel Xeon).", "r²SCAN response to a field in VASP, 2 runs (100 atoms): 1,037 to 2,872 s each on 16 vCPUs (AMD EPYC, Intel Xeon).", "a step, with no result, 2 runs: 5,781 to 14,867 s each on 16 vCPUs (AMD EPYC, Intel Xeon).", "r²SCAN+rVV10 force constants in VASP, 2 runs (100 atoms): 518 to 855 s each on 16 vCPUs (AMD EPYC, Intel Xeon)."]}